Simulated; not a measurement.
{"material": "amorphous Y₀.₆Al₀.₄O₁.₅ on SiGe", "family": "amorphous insulators on silicon, germanium and other cubic channels", "design": {"channel": "SiGe", "host": "Y", "guest": "Al", "share": 0.4, "nitrogen": 0}, "what": "one cell of amorphous Y₀.₆Al₀.₄O₁.₅", "formula": "Al17Y25O63", "method": "Quenched from the melt with the learned potential PET-MAD, which also gave the vibrations, and relaxed with its cell in r²SCAN (our DFT code). The gap with vibrations is from one snapshot, so its difference from the gap at rest is noisy. A gap is at Γ. It passes over one filled level for every 20 anions, and up to as many empty ones that are spread over fewer than ten atoms. The optical permittivity is from r²SCAN in VASP.", "check_against_measurements": {"summary": "This method failed its check, against internal photoemission from one group on 12 channels and photoemission from seven groups on silicon. Between channels, a change in the insulator's conduction edge over the channel's valence edge was 0.68 eV off (root mean square), where 0.5 was allowed and predicting no change gives 0.70. A change of insulator was 0.69 eV off for electrons, against 0.64, and 0.87 for holes, against 0.92. Without silica, both were about twice as far off as predicting no change. Against internal photoemission, the conduction edges of insulators other than silica lay 0.5 eV too low on silicon, on average, and 0.5 eV too high on germanium. Barriers for holes were 0.7 eV too high on average, and Al₂O₃'s and HfO₂'s on silicon 0.9 to 2.3 eV too high. Nine of the alloy channels weren't compared, SiGe among them. The channel's gap, which the barrier for electrons subtracts, is unchecked, as are the density, the permittivity and the bonds.", "properties": {}}, "caveats": ["By our own rule, a cell is partly crystallised if its cations' strongest Bragg peak is over half a perfect crystal's. Glassy ones have 0.15 to 0.4 of it, and some lie between.", "The hybrid's gaps of these glasses can miss those of real films by about 2 eV either way. Silica's is 9.9 eV against a measured 8.9 (Afanas'ev and Stesmans, 2000)."], "quench_ps": 13.8, "partly_crystallised": false, "density_g_cm3": 4.171, "optical_permittivity_zz": 3.297, "gap_ev": {"r2scan": 4.327, "hse06": 5.322, "dielectric_dependent_pbe0": 6.551, "dielectric_dependent_pbe0_with_vibrations": 6.367}, "cations": {"Al": {"anions_around": 4.176, "median_bond_angstrom": 1.779}, "Y": {"anions_around": 6.28, "median_bond_angstrom": 2.286}}, "largest_force_left_ev_angstrom": 0.043, "structure_from_learned_potential": {"lattice_angstrom": [[11.378, 0.0, 0.0], [0.0, 11.378, 0.0], [0.0, 0.0, 11.378]], "sites_fractional": [["Y", 0.1587, 0.7063, 0.476], ["O", 0.0123, 0.4449, 0.7658], ["Y", 0.2363, 0.5808, 0.9537], ["Y", 0.9436, 0.8313, 0.6502], ["Al", 0.0399, 0.986, 0.4342], ["Y", 0.8455, 0.2993, 0.7852], ["O", 0.726, 0.6174, 0.7843], ["Y", 0.6366, 0.8943, 0.0826], ["Y", 0.3211, 0.1675, 0.4524], ["O", 0.0771, 0.5986, 0.2644], ["Y", 0.4432, 0.0792, 0.9219], ["O", 0.0936, 0.8802, 0.5323], ["O", 0.3239, 0.0011, 0.3051], ["O", 0.8685, 0.8213, 0.8291], ["O", 0.1991, 0.2647, 0.5952], ["O", 0.4321, 0.3793, 0.7311], ["O", 0.8396, 0.7414, 0.3243], ["Al", 0.4706, 0.4429, 0.0651], ["O", 0.892, 0.9886, 0.4892], ["O", 0.5175, 0.74, 0.8859], ["Y", 0.542, 0.3606, 0.3577], ["Y", 0.6999, 0.6233, 0.2484], ["O", 0.0731, 0.3643, 0.1762], ["Al", 0.7442, 0.0662, 0.8937], ["Al", 0.1983, 0.9974, 0.2052], ["O", 0.3111, 0.0815, 0.0996], ["Y", 0.4218, 0.8324, 0.4542], ["O", 0.2367, 0.2815, 0.3163], ["O", 0.6848, 0.7044, 0.0484], ["O", 0.2194, 0.8627, 0.116], ["O", 0.8707, 0.1944, 0.2221], ["O", 0.9345, 0.7626, 0.0501], ["Y", 0.3647, 0.5117, 0.5827], ["O", 0.6249, 0.9705, 0.8958], ["Al", 0.5155, 0.0147, 0.6214], ["O", 0.6382, 0.0145, 0.5265], ["Y", 0.9941, 0.7678, 0.2244], ["Y", 0.8342, 0.3626, 0.317], ["Al", 0.4203, 0.0791, 0.2079], ["O", 0.2383, 0.5308, 0.749], ["O", 0.5389, 0.0591, 0.109], ["O", 0.5094, 0.1312, 0.7244], ["Al", 0.204, 0.8896, 0.9575], ["Al", 0.9346, 0.8808, 0.9543], ["O", 0.8543, 0.5161, 0.1855], ["Al", 0.5224, 0.6678, 0.03], ["O", 0.2051, 0.7521, 0.8854], ["O", 0.706, 0.9498, 0.2477], ["Al", 0.0386, 0.4097, 0.9159], ["O", 0.4043, 0.4896, 0.3963], ["O", 0.7983, 0.1043, 0.7569], ["O", 0.3892, 0.0076, 0.5346], ["O", 0.0968, 0.1298, 0.4312], ["Y", 0.9461, 0.1373, 0.0629], ["Y", 0.7834, 0.1373, 0.5599], ["O", 0.1069, 0.1306, 0.1788], ["O", 0.2791, 0.6157, 0.134], ["O", 0.7664, 0.4334, 0.9332], ["Y", 0.2344, 0.2578, 0.0748], ["Y", 0.7374, 0.8754, 0.422], ["Y", 0.6799, 0.1389, 0.2456], ["O", 0.7682, 0.7802, 0.5974], ["O", 0.981, 0.2698, 0.9308], ["O", 0.3274, 0.94, 0.8765], ["Y", 0.8338, 0.6194, 0.948], ["Al", 0.0063, 0.5036, 0.1608], ["O", 0.4339, 0.549, 0.9535], ["O", 0.5498, 0.5495, 0.1442], ["O", 0.4691, 0.2852, 0.523], ["O", 0.0053, 0.3291, 0.4016], ["O", 0.7503, 0.1978, 0.9751], ["Y", 0.6776, 0.6151, 0.5508], ["O", 0.0747, 0.9295, 0.2926], ["Al", 0.0863, 0.2437, 0.2942], ["Al", 0.5269, 0.2746, 0.6658], ["O", 0.7138, 0.2412, 0.4102], ["Al", 0.0592, 0.2544, 0.5292], ["O", 0.2944, 0.7502, 0.3346], ["Al", 0.3204, 0.7557, 0.1814], ["O", 0.1877, 0.3943, 0.9405], ["O", 0.1707, 0.5196, 0.5261], ["O", 0.9353, 0.2468, 0.6184], ["Y", 0.2567, 0.3206, 0.7719], ["O", 0.5141, 0.8682, 0.6727], ["O", 0.8307, 0.9871, 0.0026], ["Y", 0.3687, 0.7802, 0.7667], ["O", 0.466, 0.7839, 0.1256], ["O", 0.0651, 0.9625, 0.9565], ["O", 0.4836, 0.1801, 0.3043], ["O", 0.5494, 0.3486, 0.9719], ["Y", 0.5828, 0.4859, 0.8149], ["O", 0.0162, 0.5347, 0.0051], ["O", 0.5958, 0.7365, 0.4144], ["Al", 0.1016, 0.5372, 0.6704], ["O", 0.6709, 0.3285, 0.1824], ["O", 0.3208, 0.7222, 0.5773], ["Al", 0.692, 0.3315, 0.0279], ["O", 0.0302, 0.6685, 0.6354], ["O", 0.361, 0.3799, 0.1465], ["O", 0.6682, 0.3342, 0.6985], ["Y", 0.6655, 0.8039, 0.7776], ["O", 0.5255, 0.5909, 0.6522], ["O", 0.3094, 0.2047, 0.9025], ["Y", 0.2535, 0.479, 0.2836], ["O", 0.6964, 0.4937, 0.3954]]}, "structure_after_r2scan": {"lattice_angstrom": [[11.344, 0.098, 0.089], [0.098, 11.585, -0.113], [0.089, -0.113, 11.177]], "sites_fractional": [["Y", 0.1587, 0.7, 0.4738], ["O", 0.0102, 0.4488, 0.7697], ["Y", 0.2342, 0.5789, 0.9555], ["Y", 0.9436, 0.8312, 0.6467], ["Al", 0.0362, 0.9879, 0.4271], ["Y", 0.8466, 0.2938, 0.7901], ["O", 0.7275, 0.6154, 0.7758], ["Y", 0.6371, 0.8915, 0.0824], ["Y", 0.3211, 0.1636, 0.4512], ["O", 0.0765, 0.6024, 0.2735], ["Y", 0.438, 0.0689, 0.9178], ["O", 0.0853, 0.8727, 0.5153], ["O", 0.3174, 0.0106, 0.3019], ["O", 0.866, 0.8201, 0.829], ["O", 0.1966, 0.2612, 0.5975], ["O", 0.4344, 0.3808, 0.734], ["O", 0.84, 0.7451, 0.3155], ["Al", 0.4708, 0.4524, 0.0651], ["O", 0.8887, 0.9909, 0.4856], ["O", 0.5209, 0.748, 0.8914], ["Y", 0.54, 0.3583, 0.3575], ["Y", 0.7006, 0.6215, 0.2523], ["O", 0.0805, 0.3711, 0.1817], ["Al", 0.7429, 0.067, 0.8973], ["Al", 0.1966, 0.0028, 0.1989], ["O", 0.312, 0.0801, 0.0924], ["Y", 0.4224, 0.8257, 0.4579], ["O", 0.2398, 0.2812, 0.3169], ["O", 0.6888, 0.7019, 0.0468], ["O", 0.2218, 0.8648, 0.1133], ["O", 0.871, 0.196, 0.2198], ["O", 0.9358, 0.7619, 0.0475], ["Y", 0.3657, 0.5085, 0.5853], ["O", 0.6273, 0.9703, 0.8922], ["Al", 0.5133, 0.0109, 0.6212], ["O", 0.6403, 0.0127, 0.5314], ["Y", 0.0004, 0.7716, 0.222], ["Y", 0.8311, 0.3593, 0.3231], ["Al", 0.4196, 0.0784, 0.2044], ["O", 0.2369, 0.527, 0.7494], ["O", 0.5393, 0.0559, 0.1032], ["O", 0.5061, 0.13, 0.7228], ["Al", 0.2017, 0.885, 0.9538], ["Al", 0.9313, 0.8803, 0.9557], ["O", 0.8549, 0.5094, 0.198], ["Al", 0.5255, 0.6708, 0.0314], ["O", 0.207, 0.747, 0.8856], ["O", 0.6978, 0.9535, 0.2503], ["Al", 0.038, 0.4097, 0.9207], ["O", 0.4043, 0.4908, 0.3954], ["O", 0.8037, 0.1026, 0.7609], ["O", 0.3904, 0.0037, 0.5309], ["O", 0.0968, 0.1274, 0.4313], ["Y", 0.9502, 0.1351, 0.0593], ["Y", 0.7785, 0.1376, 0.5627], ["O", 0.1099, 0.1384, 0.1737], ["O", 0.278, 0.6195, 0.1367], ["O", 0.7716, 0.4342, 0.9344], ["Y", 0.2414, 0.261, 0.0755], ["Y", 0.7374, 0.8762, 0.4206], ["Y", 0.6802, 0.14, 0.2389], ["O", 0.7703, 0.7811, 0.5957], ["O", 0.9853, 0.2708, 0.9328], ["O", 0.3207, 0.9357, 0.8674], ["Y", 0.8385, 0.6198, 0.9396], ["Al", 0.0062, 0.5055, 0.1704], ["O", 0.4363, 0.556, 0.9507], ["O", 0.551, 0.5556, 0.144], ["O", 0.4641, 0.2847, 0.5242], ["O", 0.005, 0.327, 0.4055], ["O", 0.7502, 0.1998, 0.9783], ["Y", 0.6778, 0.6176, 0.5553], ["O", 0.0666, 0.941, 0.278], ["Al", 0.0894, 0.2475, 0.2937], ["Al", 0.5253, 0.2711, 0.6668], ["O", 0.709, 0.2387, 0.4107], ["Al", 0.0576, 0.2497, 0.5313], ["O", 0.2908, 0.759, 0.3362], ["Al", 0.3197, 0.7581, 0.1816], ["O", 0.1885, 0.3943, 0.9427], ["O", 0.1719, 0.5164, 0.5231], ["O", 0.932, 0.2433, 0.6201], ["Y", 0.2588, 0.3199, 0.7719], ["O", 0.5123, 0.866, 0.6708], ["O", 0.8282, 0.9883, 0.007], ["Y", 0.3723, 0.7704, 0.7672], ["O", 0.4673, 0.785, 0.1313], ["O", 0.0623, 0.9586, 0.9558], ["O", 0.4831, 0.1797, 0.3], ["O", 0.554, 0.3587, 0.9718], ["Y", 0.5869, 0.4826, 0.8134], ["O", 0.0157, 0.5349, 0.012], ["O", 0.5991, 0.7357, 0.4147], ["Al", 0.1008, 0.5363, 0.671], ["O", 0.6695, 0.3326, 0.1866], ["O", 0.3201, 0.7168, 0.5783], ["Al", 0.6942, 0.3365, 0.0302], ["O", 0.0332, 0.6694, 0.6388], ["O", 0.3632, 0.3863, 0.1462], ["O", 0.6686, 0.324, 0.698], ["Y", 0.6661, 0.8055, 0.7774], ["O", 0.5217, 0.5926, 0.6571], ["O", 0.318, 0.2076, 0.9011], ["Y", 0.2504, 0.4765, 0.2882], ["O", 0.6931, 0.4928, 0.4023]]}, "run_times": ["r²SCAN and HSE06 on the channel's crystal in our DFT code (8 atoms): 40 s on 16 vCPUs (AMD EPYC).", "melt, quench and vibrations of the glass with PET-MAD, 6 runs (105 atoms): 1,989 to 2,184 s each on 4 vCPUs (AMD EPYC).", "r²SCAN relaxation of the glass in our DFT code, 6 runs (105 atoms): 94 to 702 s each on 16 vCPUs (AMD EPYC, Intel Xeon).", "levels of the glass in our DFT code, once with HSE06 and twice with dielectric-dependent PBE0, 6 runs (105 atoms): 182 to 399 s each on 16 vCPUs (AMD EPYC, Intel Xeon).", "melt and quench of the insulator on the channel with PET-MAD, 10 runs (229 atoms): 606 to 3,458 s each on 16 vCPUs (AMD EPYC, Intel Xeon).", "r²SCAN relaxation of the stack in our DFT code, 10 runs (229 atoms): 136 to 400 s each on 16 vCPUs (AMD EPYC, Intel Xeon)."]}